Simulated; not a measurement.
{"formula": "V3Ni12Ga", "space_group": "P4/mmm", "property": "magnetic ground state among collinear orders", "method": {"name": "r²SCAN", "program": "dft", "known_error": "On metals of V to Ni other than oxides and halides in our tests, it told rightly whether a magnet has a net moment or is an antiferromagnet in 82 of 96, made strong magnets' net moments 14% too large on average, and gave moments to 13 of 22 that have no magnetic order. Its competing phases and elements may have used any of our builds. Put on one zero, their energies agreed within 0.13 meV per atom in nine of ten, but about one magnetic run in fifty ended in another state."}, "notes": ["The moments are spins alone, and a site's is that within a sphere whose radius is about 0.4 of its atom's shortest bond.", "A label such as V1 counts that element's sites, in the structure's order.", "Plain r²SCAN's moments in the antiferromagnetic metals that we tested were about right where the measured ones are large, but 1 to 2 μB too high where those are about 2 μB or less. Plain r²SCAN also gives moments, small or large, to many metals that have no magnetic order."], "caution": "Some of these results are doubtful; see the notes after them.", "structure": {"cell": {"a": 3.524, "c": 14.108}, "sites": [["V", "1a", 0, 0, 0], ["V", "2g", 0, 0, 0.2523], ["Ni", "1c", 0.5, 0.5, 0], ["Ni", "1d", 0.5, 0.5, 0.5], ["Ni", "2h", 0.5, 0.5, 0.2491], ["Ni", "4i", 0, 0.5, 0.1257], ["Ni", "4i", 0, 0.5, 0.372], ["Ga", "1b", 0, 0, 0.5]], "relaxed_in": "r²SCAN", "starting_structure": "a calculated one from the Alexandria database"}, "values": {"magnetic_order": "antiferromagnetic", "kind_of_order_is_decided_in_this_method": true, "net_moment_μB_per_formula_unit": 0.0, "site_moments_μB": {"V1": [1.1, -1.1], "V2": [0.56, -0.56]}, "list_of_orders": [{"order": "the ground state's order (spins opposed in all of the V1–V1 pairs at 3.52 Å and none of the V2–V2 pairs at 6.99 Å)", "energy_meV_per_magnetic_atom": -10.6}, {"order": "spins opposed in all of the V1–V1 pairs at 3.52 Å and all of the V2–V2 pairs at 6.99 Å", "energy_meV_per_magnetic_atom": -10.1}, {"order": "parallel spins", "energy_meV_per_magnetic_atom": 0}]}, "ground_state": {"method": "r²SCAN", "program": "dft", "energy_above_hull_meV_per_atom": 34}, "notes_on_the_results": {"notes": ["By their coarse meshes of k-points, the list's energies can be several meV off.", "Spins are opposed in all of the V1–V1 pairs at 3.52 Å and in all of the V2–V2 pairs at 3.52 Å.", "This is the lowest state found from 13 collinear starts. The list's distances and energies, per V, are from rougher runs with fewer k-points, on the structure relaxed from parallel spins. With the full k-points, and relaxed only where that promised a gain, this state lies 10.2 meV per V below parallel spins. Relaxing this order promised next to no gain, so its structure is the one to which the parallel start relaxed. The list leaves out further states, from +0.4 up."]}}